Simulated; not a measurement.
{"formula": "Fe2IrPt5", "space_group": "Pbam", "property": "electric field gradients and quadrupole couplings", "method": {"name": "r²SCAN", "program": "dft", "known_error": "These runs use the DFT code's usual PAW data, as the ground state did."}, "notes": ["The gradients are for atoms at rest. Vzz is the tensor's principal value of largest size. A coupling is the size of eQVzz/h, for the isotope's tabulated quadrupole moment Q (Stone, IAEA, INDC(NDS)-0833, 2021). A site's number counts its element's sites in the structure's order.", "Spin–orbit coupling is left out, which can move the gradients at and beside Ir and Pt. In our tests it moved some heavy elements' by next to nothing, and Bi's in Bi₂Se₃ by over half.", "The gradients are those of the magnetic state, whose order, uneven filling of the orbitals or slight distortion can give a site a gradient or an asymmetry that the structure's symmetry forbids. Where it makes a site's atoms differ, the largest is given. An NQR line leaves out the hyperfine field of that order, which would split it.", "The remaining notes are on the crystal's structure and ground state.", "r²SCAN puts the magnetic metals Cr, Fe and Co too low in energy beside many of their compounds, so one that has been made can seem unstable, most of all where that element is among its competing phases.", "r²SCAN can give a metal moments that are too large, or that the real one lacks, and can choose the wrong order."], "caution": "Some of these results are doubtful; see the notes after them.", "structure": {"cell": {"a": 5.517, "b": 11.028, "c": 3.812}, "sites": [["Fe", "4g", 0.2429, 0.1225, 0], ["Ir", "2b", 0, 0, 0.5], ["Pt", "2d", 0, 0.5, 0.5], ["Pt", "4g", 0.2503, 0.8771, 0], ["Pt", "4h", -0.0014, 0.2484, 0.5]], "relaxed_in": "r²SCAN", "starting_structure": "a calculated one from the Alexandria database"}, "values": {"sites": {"Fe": {"Vzz_1e21_V_per_m2": -0.39, "asymmetry": 0.78}, "Ir": {"Vzz_1e21_V_per_m2": -5.84, "asymmetry": 0.2, "Vzz_axis": "at 86° to its shortest bond (to Fe)", "isotope": "191Ir", "quadrupole_coupling_size_MHz": 115, "highest_NQR_line_MHz": 58.0}, "Pt1": {"Vzz_1e21_V_per_m2": -5.25, "asymmetry": 0.14}, "Pt2": {"Vzz_1e21_V_per_m2": -4.06, "asymmetry": 0.43}, "Pt3": {"Vzz_1e21_V_per_m2": -5.27, "asymmetry": 0.13}}}, "ground_state": {"method": "r²SCAN", "program": "dft", "energy_above_hull_meV_per_atom": 13, "magnetic_order": "antiferromagnetic"}, "notes_on_the_results": {"notes": ["By Löwdin's projections in the DFT code, Ir's d orbitals hold 8.03 electrons, and dxy + dx²−y² − (dxz + dyz)/2 − dz² is +0.08, with z along the axis of Vzz. These counts move charge from anions to cations, so they compare only between sites with like neighbours, and to about 0.03 electron. A positive imbalance makes Vzz more positive, but uneven p orbitals, which aren't counted, often outweigh it.", "The gradient at Pt1, Pt2 and Pt3 is what is left of large parts that cancel.", "The gradient at Ir is less sure than the known error says.", "At Fe, Pt1, Pt2 and Pt3, a coarser mesh of k-points may change the gradient by up to a quarter, or by 0.04 × 10²¹ V/m² where it is small.", "We haven't compared a gradient at Pt1, Pt2 and Pt3 with measurement, so the known error doesn't cover it."]}, "run_times": {"this_property": ["r²SCAN single point with electric field gradients (32 atoms, 210 k-points, spin-polarised): 1.9 min on 16 vCPUs (Intel Xeon).", "r²SCAN single point with electric field gradients on a coarser k-mesh as a check (32 atoms, 108 k-points, spin-polarised): 91 s on 16 vCPUs (Intel Xeon).", "r²SCAN single point (32 atoms, 210 k-points, spin-polarised): 3.4 min on 16 vCPUs (Intel Xeon).", "Together these used 1.8 vCPU-hours."]}}